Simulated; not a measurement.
{"formula": "In3AlSb4", "space_group": "P-43m", "property": "point defect", "of": {"defect": "Sb vacancy"}, "method": {"name": "HSE06 supercell at one k-point, with the atoms held where r²SCAN+rVV10 left them after a search in PBEsol, and corrected for its size", "program": "VASP 6.6.1, with our DFT code for the band gap and the permittivities, and pydefect 0.10.1 for the correction", "known_error": "Seven anion vacancies' levels were 0.5 eV from measured ones on average."}, "notes": ["Charges from +3 to −3 were calculated, in a supercell of 48 atoms whose images lie 11.1 Å apart. There, at one mean-value k-point, away from Γ, VASP relaxed 20 defect structures with PBEsol, and then, with r²SCAN+rVV10, the best at each charge that the defect held. A relaxation stops, often at its first step in the second functional, once it is predicted to gain under 4 meV more in the first or 8 meV in the second, and that gain is counted. One that runs out of steps may have up to 50 meV left. The size correction (after Kumagai and Oba) uses a static permittivity of 15.2.", "Only the nearest neighbours are listed, so longer bonds may be left out.", "The remaining notes are on the crystal's structure and ground state.", "Without spin–orbit coupling, a narrow gap in r²SCAN+rVV10 of a compound of Sb, Te, Hg or Tl can be too wide as well as too narrow.", "With spin–orbit coupling a gap in r²SCAN+rVV10 is usually too narrow, so it needn't be nearer the real one than the gap without."], "caution": "Some of these results are doubtful; see the notes after them.", "values": {"host_band_gap_eV": 0.84, "stable_charges": [3, 1, -1], "further_charges_may_be_stable": true, "transition_levels": [{"charges": "+3/+1", "above_valence_band_eV": 0.07, "below_conduction_band_eV": 0.77}, {"charges": "+1/-1", "above_valence_band_eV": 0.61, "below_conduction_band_eV": 0.23}]}, "structure": {"cell": {"a": 6.427}, "sites": [["In", "3c", 0, 0.5, 0.5], ["Al", "1a", 0, 0, 0], ["Sb", "4e", 0.2415, 0.2415, 0.2415]], "relaxed_in": "r²SCAN+rVV10", "starting_structure": "an ordered model of a disordered alloy, made by putting other elements into a structure from the Materials Project or the Crystallography Open Database and relaxing it with the learned potential PET-OMat"}, "ground_state": {"method": "r²SCAN+rVV10", "program": "our DFT code", "energy_above_hull_meV_per_atom": 6, "magnetic_order": "none"}, "notes_on_the_results": {"notes": ["VASP then ran HSE06 on seven of the defect's structures and on the perfect cell, with the atoms held. Those are the states that were stable in r²SCAN or might become so, and the hybrid hasn't tested any other charge. The valence-band top is the perfect cell's highest level, moved by r²SCAN's step from its k-point to the true top, and the gap of 0.8 eV is HSE06's by our DFT code. These values leave out spin–orbit coupling, which narrows the ground state's gap by 0.21 eV.", "As the Fermi level rises through the gap, the defect's charge goes from +3 to +1, then −1. (+3/+1) lies 0.07 eV above the valence-band top and 0.77 eV below the conduction-band bottom. It takes more than one electron at once (negative U), and there the charge +2 lies 0.27 eV higher. (+1/−1) lies 0.61 eV above the valence-band top and 0.23 eV below the conduction-band bottom. It takes more than one electron at once, but there the charge 0 lies 0.08 eV higher, so near that a negative U isn't shown.", "Counting from the valence-band top, the study from r²SCAN+rVV10's energies, in the same gap, has (+1/−1) at 0.38 eV.", "At a charge of +3, its nearest Al (at first 2.69 Å away) moves about 0.65 Å outwards, and its 3 nearest In (at first 2.82 Å away) move about 0.6 Å outwards. At a charge of +1, its nearest Al (at first 2.69 Å away) moves about 0.6 Å outwards, and its 3 nearest In (at first 2.82 Å away) move by up to 0.5 Å outwards and 0.6 Å inwards. At a charge of −1, one In atom nearby moves 1.0 Å towards the site, and then has 3 Sb at 2.91 to 3.24 Å and 1 Al at 3.04 Å, while 2 other In atoms move 0.7 Å towards the site.", "That near the valence-band top, and at so high a charge, (+3/+1) may not lie in the gap at all, given the error of the correction for the cell's size.", "The remaining notes are on the crystal's structure and ground state.", "Another structure of this formula, one built by analogy with a form of In₃GaSb₄, in space group I-42m, lies 5 meV per atom below the crystal."]}, "run_times": {"this_property": ["Our DFT code, r²SCAN single point, 2 runs (8 atoms): 11 s (32 k-points) and 18 s (128 k-points) on 4 vCPUs (Intel Xeon).", "Our DFT code, r²SCAN single point with band energies, 3 runs (8 atoms, 5×5×5 k-mesh): from 14 s (bands at 4 k-points) to 20 s (bands at 36 k-points) on 4 vCPUs (Intel Xeon), summing to 49 s.", "Our DFT code, HSE06 single point with band energies (8 atoms, 54 k-points, bands at 2 k-points): 29 s on 16 vCPUs (AMD EPYC).", "Our DFT code, r²SCAN DFPT Γ-point phonons, permittivity and Born charges with their ground state (8 atoms, 128 k-points, 128-point k-mesh for the density and further k-points of its own for the field's response): 39 s on 16 vCPUs (AMD EPYC).", "pydefect, finite-size charge corrections, 29 runs: 2 to 3 s each on 4 vCPUs, summing to 65 s.", "Its runs, timed or not, include those on the perfect crystal, and the semilocal search for the defect's structures."]}}